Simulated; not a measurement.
{"formula": "CsAuCl3", "space_group": "I4/mmm", "property": "the gap and the moments in a hybrid functional", "method": {"name": "a hybrid functional, starting from the crystal as relaxed in r²SCAN+rVV10", "program": "dft", "settings": {"hybrid": "r2SCANh"}, "run_in": "r²SCANh", "as_run": ["The DFT code calculated the crystal as relaxed in r²SCAN+rVV10, with no atom moved, in r²SCANh, which has 10% exact exchange at every range, with the rest of exchange and correlation from r²SCAN."], "in_general": "Bands and any moments are made self-consistent in the hybrid from the ground state's magnetic order, with atoms held and without spin–orbit coupling. The less a crystal screens, the more exact exchange it needs. In our tests against 125 nonmagnetic solids' measured gaps, HSE06 was mostly nearer where PBE0 gave under 5 eV, which averaged 0.5 too wide. PBE0 was nearer above. Beyond 6.5 eV both fell short. The DFT code gives the levels and the moments, and our own scripts find the band edges among them."}, "notes": ["The DFT code calculated the crystal as relaxed in r²SCAN+rVV10, with no atom moved, in r²SCANh, which has 10% exact exchange at every range, with the rest of exchange and correlation from r²SCAN."], "values": {"band_gap_by_r²SCANh_in_eV": 0.94}, "structure": {"cell": {"a": 7.342, "c": 10.799}, "sites": [["Cs", "4d", 0, 0.5, 0.25], ["Au", "2a", 0, 0, 0], ["Au", "2b", 0, 0, 0.5], ["Cl", "4e", 0, 0, 0.2143], ["Cl", "8h", 0.2744, 0.2744, 0]], "relaxed_in": "r²SCAN+rVV10", "starting_structure": "a measured one from the Crystallography Open Database"}, "notes_on_the_results": {"notes": ["Band gap (r²SCANh): 0.94 eV, indirect, from a point near k = (0.4, 0, 0) to the zone-boundary point k = (0.5, 0, 0.5). The least direct gap is 0.98 eV, at a point near k = (0.47, 0, 0). r²SCAN+rVV10's own gap is 0.55 eV, from a point near k = (0.4, 0, 0) to a point near k = (0.5, 0, 0), and its least direct gap is 0.60 eV. Here k is in the reciprocal axes of the conventional cell."]}, "run_times": {"this_calculation": ["r²SCANh single point (10 atoms, 75 k-points): 19 s on 16 vCPUs (AMD EPYC).", "r²SCANh single point with band energies (10 atoms, 75 k-points, bands at 3 k-points): 24 s on 16 vCPUs (AMD EPYC).", "Together these used 11 vCPU-minutes."]}}